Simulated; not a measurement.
{"formula": "NaInSnS4", "space_group": "I-4", "property": "doping limits", "method": {"name": "r²SCAN+rVV10 supercells of the charged native defects, at one k-point, corrected for their size, and set against HSE06's band edges", "program": "VASP 6.6.1, with our DFT code for the band edges and the permittivity, and pydefect 0.10.1 for the correction", "known_error": "Where two crystals' limits differed by 0.75 eV or more, the one with the lower value had reached the higher measured carrier density in 26 of 26 p-type pairs, mostly against three oxides, and 36 of 47 n-type ones, and in wide gaps the limits can be too hopeful by 0.7 eV or more."}, "notes": ["A limit is the Fermi level at which the first of these native defects costs nothing, and says nothing of whether a dopant dissolves or is shallow.", "The remaining notes are on the crystal's structure and ground state.", "The gap in r²SCAN+rVV10 is typically 20 to 30% too narrow, by our tests."], "caution": "Some of these results are doubtful; see the notes after them.", "structure": {"cell": {"a": 6.399, "c": 8.996}, "sites": [["Na", "2a", 0, 0, 0], ["In", "2c", 0, 0.5, 0.25], ["Sn", "2b", 0, 0, 0.5], ["S", "8g", 0.2242, 0.2227, 0.3563]], "relaxed_in": "r²SCAN+rVV10", "starting_structure": "a calculated one from the Alexandria database"}, "values": {"host_band_gap_eV": 3.17, "p_type_limit_above_valence_band_eV": 1.45, "n_type_limit_below_conduction_band_eV": null, "growth_for_these_limits": "the best for each doping"}, "ground_state": {"method": "r²SCAN+rVV10", "program": "our DFT code", "energy_above_hull_meV_per_atom": 81, "magnetic_order": "none"}, "notes_on_the_results": {"notes": ["The limits are from vacancies of Na, In, Sn and S; the vacancy of a whole SnS₄ ion; interstitial Na, In, Sn and S; the antisites S on Na, S on Sn, S on In, Na on S, Sn on Na, Sn on In, In on S, In on Na, Na on Sn, Na on In, Sn on S and In on Sn. Net charges are in brackets, with any spin. With its electrons paired, each is taken at its usual charges, or, if it has none, at growing charges of both signs, up to one that is too great for it, and beyond 4 only as far as its ions' full charges lead. Unpaired electrons are tried where one of those states has a level for them. A listed state needn't be the defect's stable one anywhere in the gap, and at a high charge may include carriers that the host traps beside it. No molecular ion was calculated as an interstitial. The supercell has 56 atoms, and its images lie 12.8 Å apart. There, at one mean-value k-point, away from Γ, VASP relaxed 74 defect structures with PBEsol, and then, with r²SCAN+rVV10, each defect's best at each charge that it held. A relaxation stops, often at its first step in the second functional, once it is predicted to gain under 4 meV more in the first or 8 meV in the second, and that gain is counted. One that runs out of steps may have up to 50 meV left. The size correction (after Kumagai and Oba) uses a static permittivity of 7.5 to 9.8 by axis.", "Aligned by the mean electrostatic potential, HSE06's valence-band top lies 0.39 eV below r²SCAN+rVV10's, and its conduction-band bottom 0.19 eV above r²SCAN+rVV10's, whose gap is 2.60 eV with the supercell's settings. These values leave out spin–orbit coupling, which hardly changes the ground state's gap. The chemical potentials are bounded by the crystal's competing phases, calculated in our DFT code with r²SCAN+rVV10 at 0 K. Any lower form of its own formula is ignored. These energies put the crystal 79 meV per atom above its competing phases of other formulas, so it is taken as level with them, which narrows the chemical potentials' range or fixes them. No growth is in equilibrium with so unstable a crystal. Its own atoms' chemical potentials are on average 0.08 eV higher than those that are used, and one element's may be many times that, which could shift a limit either way.", "p-type limit: 1.45 eV, counted from the valence-band top into the gap. With the Fermi level there, interstitial Na (+) costs nothing. This is with chemical potentials, counted from the elements at 0 K, of −2.57 eV for Na, −1.94 eV for In, −1.56 eV for Sn and 0.00 eV for S, in equilibrium with elemental S, solid SnS₂ from the Materials Project, solid Na₃In₃SnS₈ from Alexandria and solid NaIn₃S₅ from the Materials Project. The limit depends on how stable solid Na₃In₃SnS₈ really is, for which only a predicted structure was used.", "In that growth, with the Fermi level at the valence-band top, the formation energies, in the order in which the donors would pin it, are −1.45 eV for interstitial Na (+), −1.34 eV for Sn on In (+), −1.66 eV for In on Na (2+), −2.38 eV for interstitial In (3+), −1.40 eV for interstitial Sn (2+), −0.62 eV for Sn on Na (+), −1.21 eV for Sn on Na (2+, spin 1/2), −1.68 eV for interstitial Sn (3+, spin 1/2), −1.58 eV for Sn on Na (3+), −1.01 eV for interstitial In (2+, spin 1/2), −1.73 eV for interstitial Sn (4+), −0.83 eV for the S vacancy (2+), −0.10 eV for In on Na (+, spin 1/2), −0.17 eV for S on Sn (2+), 0.22 eV for S on In (2+, spin 1/2), 0.37 eV for S on In (+), 0.61 eV for interstitial In (+), 0.78 eV for the S vacancy (+, spin 1/2), 1.05 eV for S on Sn (+, spin 1/2) and 2.22 eV for In on S (+). For the SnS₄ vacancy (4+), S on Na (+), S on Na (3+), S on In (3+), Na on S (+), Na on S (3+), In on S (3+), In on S (5+) and In on S (2+) there is only a rough estimate from PBEsol, by which each would pin the Fermi level later. Interstitial Na (+) has 4 S at 2.73 Å.", "n-type limit: not settled, since the whole cell rearranged around the In vacancy (3−), which might pin first. The structures that did settle put it at 0.65 eV or more, counted from the conduction-band bottom into the gap. With the Fermi level at that value, In on Sn (−) costs nothing. This is with chemical potentials, counted from the elements at 0 K, of −2.12 eV for Na, −1.36 eV for In, −0.53 eV for Sn and −0.52 eV for S, in equilibrium with solid SnS₂ from the Materials Project, solid Na₃In₃SnS₈ from Alexandria, solid Sn₂S₃ from the Materials Project and solid Na₂SnS₃ (structure by analogy). The limit depends on how stable solid Na₃In₃SnS₈ and solid Na₂SnS₃ really are, for which only a predicted structure was used.", "In that growth, with the Fermi level at the conduction-band bottom, the formation energies, in the order in which the acceptors would pin it, are −0.65 eV for In on Sn (−), −0.63 eV for the Na vacancy (−), −0.90 eV for Na on In (2−), −0.37 eV for Sn on In (−), 0.38 eV for the S vacancy (2−), 0.61 eV for Na on Sn (3−), 0.62 eV for the S vacancy (−, spin 1/2), 1.71 eV for Na on Sn (2−, spin 1/2), 1.00 eV for Na on In (−, spin 1/2), 1.21 eV for Na on S (−) and 2.25 eV for In on S (−). For the Sn vacancy (4−), interstitial S (2−), S on Na (−), S on Na (3−), Na on S (3−), Sn on S (2−), In on S (3−) and In on Sn (3−) there is only a rough estimate from PBEsol, by which each would pin the Fermi level later. In on Sn (−) has 4 S at 2.47 Å, where Sn had 4 S at 2.40 Å.", "HSE06 often falls short in a gap this wide. DD-RSH-CAM, a hybrid whose exact exchange follows the crystal's screening in r²SCAN, puts the band edges 3.9 eV apart, by our DFT code and without spin–orbit coupling. With its edges in place of HSE06's, the same defects would give a p-type limit of 1.90 eV. In our tests on four oxides and nitrides, published n-type limits lay within about 0.2 eV of DD-RSH-CAM's, and three p-type ones between the two hybrids'.", "The remaining notes are on the crystal's structure and ground state.", "The crystal lies 81 meV per atom above another structure of this formula, one from our own calculations in space group P2/m."]}, "run_times": {"this_property": ["Our DFT code, r²SCAN single point, 2 runs (7 atoms): 8 s (4×4×4 k-mesh) and 12 s (192 k-points) on 4 vCPUs (Intel Xeon).", "Our DFT code, r²SCAN single point with band energies, 3 runs (7 atoms): from 6 s (4×4×4 k-mesh, bands at 3 k-points) to 17 s (4×4×4 k-mesh, bands at 75 k-points) on 4 vCPUs (Intel Xeon), summing to 31 s.", "Our DFT code, HSE06 single point with band energies (7 atoms, 4×4×4 k-mesh, bands at 2 k-points): 33 s on 16 vCPUs (Intel Xeon).", "Our DFT code, r²SCAN DFPT Γ-point phonons, permittivity and Born charges with their ground state (7 atoms, 75 k-points, further k-points of its own for the field's response): 21 s on 16 vCPUs (Intel Xeon).", "pydefect, finite-size charge corrections, 105 runs: 2 to 3 s each on 4 vCPUs, summing to 4.1 min.", "Our DFT code, r²SCAN DFPT permittivity and Born charges with their ground state (7 atoms, 75 k-points, further k-points of its own for the field's response): 10 s on 16 vCPUs (Intel Xeon).", "Our DFT code, RPA@r²SCAN dielectric matrix at one q-point with its ground state (7 atoms, 4 k-points, 768 empty bands, 150 eV screening cutoff): 13 s on 16 vCPUs (Intel Xeon).", "Our DFT code, DD-RSH-CAM single point (7 atoms, 4×4×4 k-mesh): 32 s on 16 vCPUs (Intel Xeon).", "Our DFT code, DD-RSH-CAM's screened stand-in single point with band energies (7 atoms, 4×4×4 k-mesh, bands at 2 k-points): 56 s on 16 vCPUs (Intel Xeon).", "Its runs, timed or not, include those on the perfect crystal, and any on an element, but not those behind its hull of competing phases."]}}